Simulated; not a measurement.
{"formula": "TiSnS4", "space_group": "P2/m", "property": "plasma frequency and Fermi velocity", "method": {"name": "r²SCAN+rVV10", "program": "The DFT code and BoltzTraP2 26.3.1", "known_error": "In our tests on 28 metals, its plasma frequencies missed the measured ones by 13% in the median and were mostly too high, most of all in the magnets Fe and FeSn, at 1.7 and 2.6 times the measured."}, "notes": ["BoltzTraP2 interpolated the bands from 1159 irreducible k-points. The sums over the Fermi surface are at 300 K, without spin–orbit coupling. The plasma frequency is Drude's, unscreened. All electrons are taken to have one mean free path λ, which isn't calculated. Correlations that make electrons heavier are left out."], "caution": "Some of these results are doubtful; see the notes after them.", "structure": {"cell": {"a": 6.24, "b": 3.535, "c": 5.831, "beta": 88.96}, "sites": [["Ti", "1a", 0, 0, 0], ["Sn", "1e", 0.5, 0.5, 0], ["S", "2m", 0.3207, 0, 0.2468], ["S", "2n", 0.1543, 0.5, 0.7594]], "relaxed_in": "r²SCAN+rVV10", "starting_structure": "a calculated one from the Open Quantum Materials Database"}, "values": {"plasma_frequency_eV": 0.49, "rms_fermi_velocity_1e5_m_per_s": 1.87, "resistivity_times_mean_free_path_1e-16_ohm_m2": 430, "lowest_plasma_frequency_eV": 0.41, "highest_plasma_frequency_eV": 0.54, "resistivity_times_mean_free_path_along_best_axis_1e-16_ohm_m2": 305, "resistivity_times_mean_free_path_along_worst_axis_1e-16_ohm_m2": 602}, "ground_state": {"method": "r²SCAN+rVV10", "program": "dft", "energy_above_hull_meV_per_atom": 73, "magnetic_order": "none"}, "notes_on_the_results": {"notes": ["The plasma frequency is 0.54 eV at 14° from [10−1], 0.52 at 10° from [101] and 0.41 along b, with a root mean square of 0.49. On their own k-mesh, these sums have 0.057 states per eV and atom at the Fermi level.", "The resistivity times λ is 305 × 10⁻¹⁶ Ω m² at 2° from the normal to the ab plane, 489 at 2° from a and 602 along b, with a harmonic mean of 430.", "In this method it has few carriers, whose number rests on a slight overlap of the bands, so these figures are only rough.", "The remaining notes are on the crystal's structure and ground state.", "The crystal's relaxation moved far from the starting structure.", "The ground state's bands, in r²SCAN+rVV10, touch or overlap only slightly, and that functional can close a real gap."]}, "run_times": {"this_property": ["r²SCAN+rVV10 single point with band energies, 5 runs (6 atoms, 350 k-points): from 4 s (bands at 168 k-points) to 12 s (bands at 1,159 k-points) on 16 vCPUs (AMD EPYC), summing to 38 s.", "BoltzTraP2, band interpolation and Boltzmann transport, 3 runs (6 atoms, 4 bands): from 3 s (168 irreducible k-points) to 7 s (1,159 irreducible k-points) on 4 vCPUs (AMD EPYC), summing to 14 s.", "Together these used 11 vCPU-minutes."]}}